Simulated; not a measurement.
{"formula": "Mg2NF", "space_group": "I4_1/amd", "property": "point defect", "of": {"defect": "N on F's site"}, "method": {"name": "DD-RSH-CAM supercell at one k-point, with the atoms held where r²SCAN left them after a search in PBEsol, and corrected for its size", "program": "VASP 6.6.1, with our DFT code for the band gap and the permittivities, and pydefect 0.10.1 for the correction", "known_error": "This sort of defect wasn't checked systematically, but donors' levels deeper than 0.1 eV were 0.4 eV from measured ones on average, and anion vacancies' 0.2 eV."}, "notes": ["Charges from +4 to −2 were calculated, in a supercell of 72 atoms whose images lie 10.1 Å apart. There, at one mean-value k-point, away from Γ, VASP relaxed 27 defect structures with PBEsol, and then, with r²SCAN, the best at each charge that the defect held. A relaxation stops, often at its first step in the second functional, once it is predicted to gain under 4 meV more in the first or 8 meV in the second, and that gain is counted. One that runs out of steps may have up to 50 meV left. The size correction (after Kumagai and Oba) uses a static permittivity of 9.0 to 12.5 by axis.", "Each charge's spin was chosen at a k-point that splits degenerate levels, and in PBEsol unless another came close there, so a higher one may be the true one. Only the nearest neighbours are listed, so longer bonds may be left out.", "In our tests on seven alkali halides, DD-RSH-CAM's gap was within 0.45 eV of the measured one in five, and 0.8 and 1.3 eV too wide in the two fluorides. So this gap may be too wide, and levels may lie nearer one edge or both than is given.", "The remaining notes are on the crystal's structure and ground state.", "The gap in r²SCAN is typically 20 to 30% too narrow, by our tests."], "values": {"host_band_gap_eV": 4.88, "stable_charges": [1, 0, -1, -2], "transition_levels": [{"charges": "+1/0", "above_valence_band_eV": 0.9, "below_conduction_band_eV": 3.98}, {"charges": "0/-1", "above_valence_band_eV": 1.78, "below_conduction_band_eV": 3.1}, {"charges": "-1/-2", "above_valence_band_eV": 2.89, "below_conduction_band_eV": 2.0}]}, "structure": {"origin_choice": 2, "cell": {"a": 4.173, "c": 10.054}, "sites": [["Mg", "8e", 0, 0.25, 0.0874], ["N", "4a", 0, 0.75, 0.125], ["F", "4b", 0, 0.25, 0.375]], "relaxed_in": "r²SCAN", "starting_structure": "a calculated one from the Materials Project"}, "ground_state": {"method": "r²SCAN", "program": "our DFT code", "energy_above_hull_meV_per_atom": 4, "magnetic_order": "none"}, "notes_on_the_results": {"notes": ["VASP then ran DD-RSH-CAM on five of the defect's structures and on the perfect cell, with the atoms held. Those are the states that were stable in r²SCAN or might become so, and the hybrid hasn't tested any other charge. The valence-band top is the perfect cell's highest level, moved by r²SCAN's step from its k-point to the true top, and the gap of 4.9 eV is DD-RSH-CAM's by our DFT code. DD-RSH-CAM's share of exact exchange falls from 100% at short range to 29% at long range, which is the inverse of the crystal's electronic permittivity, and is half way between at 0.4 Å.", "As the Fermi level rises through the gap, the defect's charge goes from +1 to 0, then −1, then −2. (+1/0) lies 0.90 eV above the valence-band top and 3.98 eV below the conduction-band bottom. (0/−1) lies 1.78 eV above the valence-band top and 3.10 eV below the conduction-band bottom. (−1/−2) lies 2.89 eV above the valence-band top and 2.00 eV below the conduction-band bottom.", "Counting from the valence-band top, the study from r²SCAN's energies, in HSE06's gap of 3.6 eV, has (+1/0) at 0.65 eV; (0/−1) at 1.22 eV; (−1/−2) at 2.12 eV. That puts (+1/0) 2.95 eV, (0/−1) 2.38 eV and (−1/−2) 1.48 eV below HSE06's conduction-band bottom.", "At a charge of −2, it has 5 Mg at 2.02 to 2.26 Å, where F had 4 Mg at 2.12 Å. At a charge of −1, with one unpaired electron and 68% of the atoms' spin on one N, it has 5 Mg at 2.07 to 2.21 Å, where F had 4 Mg at 2.12 Å, and lies 0.3 Å off the site. At a charge of 0, with two unpaired electrons and 59% of the atoms' spin on one N, it has 5 Mg at 2.11 to 2.37 Å, where F had 4 Mg at 2.12 Å, and lies 0.3 Å off the site. At a charge of +1, with three unpaired electrons and 49% of the atoms' spin on one N, it has 5 Mg at 2.13 to 2.45 Å, where F had 4 Mg at 2.12 Å, and lies 0.3 Å off the site."]}, "run_times": {"this_property": ["Our DFT code, r²SCAN DFPT permittivity and Born charges with their ground state (8 atoms, 200 k-points, further k-points of its own for the field's response): 22 s on 4 vCPUs (AMD EPYC).", "Our DFT code, RPA@r²SCAN dielectric matrix at one q-point with its ground state (8 atoms, 9 k-points, 786 empty bands, 150 eV screening cutoff): 10 s on 4 vCPUs (AMD EPYC).", "Our DFT code, DD-RSH-CAM single point (8 atoms, 147 k-points): 16 s on 16 vCPUs (AMD EPYC).", "Our DFT code, DD-RSH-CAM's screened stand-in single point with band energies (8 atoms, 147 k-points, bands at 2 k-points): 30 s on 16 vCPUs (AMD EPYC).", "Our DFT code, r²SCAN single point (8 atoms, 128 k-points): 5 s on 4 vCPUs (AMD EPYC).", "Our DFT code, HSE06 single point with band energies (8 atoms, 147 k-points, bands at 2 k-points): 20 s on 16 vCPUs (AMD EPYC).", "Our DFT code, r²SCAN single point with band energies (8 atoms, 243 k-points, bands at 4 k-points): 4 s on 4 vCPUs (AMD EPYC).", "Our DFT code, r²SCAN DFPT Γ-point phonons, permittivity and Born charges with their ground state (8 atoms, 200 k-points, further k-points of its own for the field's response): 12 s on 16 vCPUs (AMD EPYC).", "pydefect, finite-size charge corrections, 30 runs: 2 to 4 s each on 4 vCPUs, summing to 72 s.", "Its runs, timed or not, include those on the perfect crystal, and the semilocal search for the defect's structures."]}}